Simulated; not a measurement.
{"property": "binding of a point defect to a dislocation", "host": "Ge", "host_structure": "diamond-cubic", "dislocation": "30° Shockley partial", "burgers_vector": "1/6⟨112⟩, 2.32 Å long", "line": "⟨110⟩", "glide_plane": "{111}", "form": "glide set, with its core atoms paired along the line", "defect": "interstitial Cl", "series": ["Interstitials at the 30° Shockley partial in Ge, by defect", "Interstitial Cl at the dislocations of Ge, by dislocation", "Interstitial Cl at the 30° Shockley partial in diamond-cubic elements, by host"], "definition": "The defect's energy in the perfect crystal less that at its best place found at the core, each over the same cell without it, so that a positive value means attraction. The defect is defined by the atoms added and removed, and may take any shape. The main value has the Fermi level at the middle of each method's own gap, and on each side the charge that HSE06 makes stable there, among those found. The cores' own bands keep their filling.", "cell": "A periodic cell of 576 atoms, 16.1 Å long along the line, has two straight dislocations of opposite sign, joined by a ribbon of intrinsic stacking fault. Each lies 19 Å from the nearest other, and the cell was strained to cancel its mean stress, except along the line. One dislocation takes the defect.", "method": "Plane-wave PAW DFT in our DFT code, at 0 K, with no vibrations or spin–orbit coupling. Every run has a cutoff of 330 eV (the middle of its fade, and below the program's default for many elements), with our DFT code's larger frozen core for Ge, and Gaussian smearing of 0.01 eV. r²SCAN relaxed the structures, at its own lattice. The values in HSE06 and a dielectric-dependent r²SCAN hybrid (5.6% exact exchange, which is 1/ε∞ in r²SCAN) are single points on those. Each supercell's energy follows our DFT code's search for lower electronic states, magnetic ones included. The reference is a perfect supercell of 576 atoms with the same length along the line. Forces are under 0.02 eV/Å, at the k-point (¼, ¼, ¼). Charged cells have Kumagai and Oba's correction, with r²SCAN's static permittivity (a mean of 17.7), and the two cells are aligned by the potential at the atoms farthest from the cores. A charge counts only where our own test finds its carriers bound to the defect, and not spread through the cell or along a core. A carrier that only a hybrid's own relaxation would trap is missed.", "search": "At the core the learned potential PET-MAD made 96 relaxations, from unlike hollows and other places and from random leaps. At each charge of the main search another learned potential relaxed 76 starts. DFT relaxed 10 structures: the lowest of those, and at other charges its own lowest. The perfect crystal was searched likewise, with 12 in DFT.", "known_errors": "This kind of calculation missed its small check against measurements. In Si, r²SCAN binds neutral O 44% and neutral B 90% more strongly than measured, and neutral Au 53% more weakly, though measurements average over sites. A weaker check of sites, mostly against images of nitride alloys, passed with 9 of 10: in eight cases in GaN, AlN and diamond (four from one experiment) r²SCAN puts the solute on the observed side of the core, as its size alone would, and in GaN it picks the dislocation that gathers more Al, but not the one that gathers more Mg. Binding energies in other hosts, and the charge levels, are unchecked. In 15 repeats, a cell with 1.8 times the atoms changed r²SCAN's binding by 0.025 eV (3%) on average, and by up to 0.08 eV (20%) for a charged dopant in GaAs. In 5, a longer line changed it by 0.016 eV (1%) on average. In 29 random cases, two searches from different seeds, one twice as wide and neither with exchanges of atoms, gave main values within 0.05 eV in 25. For a vacancy and an interstitial in SiC they differed by 0.6 and 0.7 eV (19 and 66%). In 6 cases the energy at some charge differed by over 0.1 eV, so the other charges and the levels are less sure. On 67 bindings in 14 semiconductors, r²SCAN in VASP differed by 0.024 eV (2%) on average, and at most by 0.18 eV (43%), for Cu in InP. That leaves out five in which VASP ended in another spin state, and those in which it gave no value. In 58 tests of r²SCAN, PBEsol and RPBE on small cells, these settings gave forces within 0.5% of those at 600 eV with the default cores.", "doubts": ["Some of these results are doubtful; see the notes after them."], "charge": {"at_the_core": -1, "in_the_perfect_crystal": 1}, "binding_energy_eV": {"r²SCAN": 2.27, "HSE06": 2.28, "dielectric-dependent r²SCAN hybrid": 2.29}, "agreement": "All find attraction. They span 0.02 eV, or 1% of their mean size.", "by_charge": {"+3": {"r²SCAN at the core": "leaves holes in a band", "r²SCAN in the perfect crystal": "not calculated"}, "+1": {"r²SCAN at the core": "2 Ge at 2.34–2.36 Å, 0.0 μB, and metastable, as freeing carriers to a band gains 0.39 eV", "r²SCAN in the perfect crystal": "2 Ge at 2.27 Å, 0.0 μB"}, "0": {"r²SCAN at the core": "leaves holes in a band", "r²SCAN in the perfect crystal": "2 Ge at 2.25–2.44 Å, 1.0 μB, and metastable, as freeing carriers to a band gains 0.23 eV"}, "−1": {"r²SCAN at the core": "11 Ge at 2.71–3.35 Å, 0.0 μB", "r²SCAN in the perfect crystal": "2 Ge at 2.20–2.74 Å, 0.0 μB, and metastable, as freeing carriers to a band gains 0.51 eV"}}, "charge_levels": {"about": "Transitions between the charges that count, in eV above the perfect crystal's valence edge, so with no shallow, hydrogen-like ones. HSE06 has only the charges that r²SCAN makes stable in or near its gap, at the core or in the crystal. The core's are given only within the window in which the clean core stays neutral, as judged by the clean array's bands and by opening a bond to trap two carriers.", "r²SCAN": {"crystal's_gap": 0.34, "in_the_perfect_crystal": "none found", "window": [0.09, 0.23], "at_the_core": "none found", "binding_eV_with_the_Fermi_level_at_the_window's_ends": [2.11, 2.39]}, "HSE06": {"crystal's_gap": 0.77, "in_the_perfect_crystal": "none found", "window": [0.11, 0.61], "at_the_core": "none found", "binding_eV_with_the_Fermi_level_at_the_window's_ends": [1.73, 2.73]}}, "by_place": {"about": "r²SCAN's binding at each unlike place that it relaxed, with the charge −1 there and in the perfect crystal. It leaves out 2 where the defect didn't hold that charge or the other dislocation changed, which may be lower.", "columns": ["x from the core's middle (Å)", "y", "the clean site's volume (% over the crystal's)", "nearest atoms", "binding (eV)"], "rows": [[0.1, -0.1, 3.5, "11 Ge at 2.71–3.35 Å", 3.13], [0.1, 0.5, 3.5, "2 Ge at 2.26–2.79 Å", 2.09]]}, "structures_in_r²SCAN": {"about": "Of the main states. Atoms are given in Å from the guest, with z along the line, and at the core y normal to {111}. The crystal's nearest neighbours are 2.46 Å apart. An interstitial's clean site is the six nearest atoms of the clean cell. A Löwdin charge depends on its basis, and suits only a comparison of the two places.", "clean_core": {"period_ang": 8.03, "in_8.03_ang_of_line": {"rings_of_3_4_5_or_7_atoms": {"5": 3}, "atoms_without_their_four_usual_neighbours": {}}, "shortest_and_longest_bonds_ang": {"Ge–Ge": [2.41, 2.57]}, "least_and_greatest_bond_angle_deg": [90, 126]}, "at_the_core": {"ang_from_the_core's_middle": 0.1, "side": "level with its middle", "clean_site's_Voronoi_volume_percent_over_the_crystal's": 3.5, "electron's_potential_energy_at_the_clean_site_over_the_far_atoms'_eV": 0.06, "nearest_atoms": "11 Ge at 2.71–3.35 Å", "host_atoms_that_moved_over_0.3_bonds": 0, "Lowdin_charge_e": -0.39, "moment_added_to_the_cell_muB": 0.0, "charge_correction_eV": 0.05, "atoms": ["Cl 0.00 0.00 0.00", "Ge 2.02 0.00 1.81", "Ge -2.05 0.02 -1.78", "Ge 0.01 1.01 -2.83", "Ge -0.01 1.02 2.87", "Ge 2.16 0.01 -2.39", "Ge -2.17 0.03 2.41", "Ge 1.77 -2.43 1.31", "Ge 3.17 0.83 -0.25", "Ge -1.87 -2.41 -1.26", "Ge -3.21 0.82 0.29", "Ge -0.61 -3.18 0.85", "Ge 0.00 3.34 -2.06", "Ge -0.01 3.36 2.13", "Ge 1.79 -2.43 -2.75", "Ge -1.87 -2.40 2.79", "Ge -1.11 4.05 0.05"]}, "in_the_perfect_crystal": {"nearest_atoms": "2 Ge at 2.27 Å", "host_atoms_that_moved_over_0.3_bonds": 2, "Lowdin_charge_e": -0.06, "moment_added_to_the_cell_muB": 0.0, "charge_correction_eV": 0.04, "atoms": ["Cl 0.00 0.00 0.00", "Ge 0.04 -2.10 0.86", "Ge 0.00 2.10 0.86", "Ge -1.22 2.37 -1.29", "Ge 1.25 -2.37 -1.28", "Ge 0.02 -1.25 -3.14", "Ge 0.01 1.25 -3.14", "Ge -2.40 -2.25 0.87", "Ge 2.43 2.24 0.86", "Ge -3.41 -1.23 -1.15", "Ge -3.43 1.26 -1.14", "Ge 3.44 1.23 -1.15", "Ge -1.21 2.16 2.96", "Ge 3.46 -1.26 -1.14", "Ge 1.24 -2.15 2.96"]}}, "notes_on_the_results": {"doubts": ["Our DFT code warned of gap_may_close in HSE06 and the dielectric-dependent r²SCAN hybrid."]}, "run_times": ["r²SCAN relaxation of the host alone in the dipole's cell, with a search for lower electronic states, in our DFT code (576 atoms): 397 s on 32 vCPUs (AMD EPYC).", "a search of a defect's sites and shapes, with the learned potential PET-MAD, 2 runs (576 atoms): 181 to 255 s each on 16 vCPUs (AMD EPYC, Intel Xeon).", "r²SCAN relaxation of the defect in the dipole's cell, with a search for lower electronic states, in our DFT code, 10 runs (577 atoms): 29 to 57 s each on one H100.", "relaxations with a learned potential, and not DFT, 10 runs (577 atoms): 5 to 18 s each on one shared H100.", "r²SCAN relaxation of the host after the guest has left, in the dipole's cell, with a search for lower electronic states, in our DFT code (576 atoms): 39 s on one H100.", "HSE06 single point of the defect in the dipole's cell, with a search for lower electronic states, in our DFT code, 2 runs (577 atoms): 54 to 57 s each on one H100.", "HSE06 single point of the host alone in the dipole's cell, with a search for lower electronic states, in our DFT code (576 atoms): 48 s on one H200.", "r²SCAN relaxation of carriers that the clean core traps, in the dipole's cell, with a search for lower electronic states, in our DFT code, 2 runs (576 atoms): 408 to 462 s each on 32 vCPUs (AMD EPYC).", "dielectric-dependent r²SCAN hybrid single point of the defect in the dipole's cell, with a search for lower electronic states, in our DFT code (577 atoms): 68 s on one H100.", "dielectric-dependent r²SCAN hybrid single point of the host alone in the dipole's cell, with a search for lower electronic states, in our DFT code (576 atoms): 66 s on one H200.", "r²SCAN relaxation of the host alone in the perfect supercell, with a search for lower electronic states, in our DFT code (576 atoms): 359 s on 32 vCPUs (AMD EPYC).", "r²SCAN relaxation of the defect in the perfect supercell, with a search for lower electronic states, in our DFT code, 12 runs (577 atoms): 29 to 58 s each on one H100.", "HSE06 single point of the defect in the perfect supercell, with a search for lower electronic states, in our DFT code, 3 runs (577 atoms): 51 to 59 s each on one H100.", "HSE06 single point of the host alone in the perfect supercell, with a search for lower electronic states, in our DFT code (576 atoms): 46 s on one H200.", "dielectric-dependent r²SCAN hybrid single point of the defect in the perfect supercell, with a search for lower electronic states, in our DFT code (577 atoms): 67 s on one H100.", "dielectric-dependent r²SCAN hybrid single point of the host alone in the perfect supercell, with a search for lower electronic states, in our DFT code (576 atoms): 62 s on one H200."]}